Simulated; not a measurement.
{"property": "capture of carriers at a defect's level", "host": "β-Ga₂O₃", "formula": "Ga2O3", "space_group": "C2/m", "defect": "N on a site of O next to Zn on a site of Ga", "symbol": "N_O–Zn_Ga", "level": "(+3/+2)", "lies_on": "site 1 of Ga's 2 kinds (4 O at a mean 1.84 Å in the crystal) and site 1 of O's 3 kinds (3 Ga at a mean 1.91 Å in the crystal)", "method": "Every value is calculated by DFT, and not measured, in our plane-wave PAW DFT code. Each is under its method's name: the screened hybrid HSE06; DD-r²SCAN, which is r²SCAN with a share of 1/ε∞ = 0.265 of unscreened exact exchange; the middle-range hybrid HISS; or plain r²SCAN, whose gap is too narrow. The cell has 170 sites, on r²SCAN's lattice, with one mean-value k-point and smooth cutoffs centred on 510 eV (HSE06 and HISS) and 540 eV (DD-r²SCAN and r²SCAN). Each charge's start came from a search of many sites, shapes and spins in r²SCAN and HSE06, on an earlier build. HSE06 relaxed those starts. To find two states that a downhill path joins, one charge's structure is then given the other charge and relaxed. Each method relaxed both states at those spins, and followed each along the line through the minima, with closed shells kept unpolarised. Lower electronic states were searched for at both minima's structures, and not at the other points. The points take a looser SCF tolerance than the default, which moved a test's energy by under 0.2 meV. Where the carrier leaves its orbital on the defect, the difference of the two curves is extended as a straight line. Levels have Kumagai and Oba's correction (Phys. Rev. B 89, 195205), and count from that method's own band edges. The ions beyond the cell are added, as a second vibration that a point charge displaces, to the relaxation energies, Huang–Rhys factors, light, barriers and cross-sections. Cross-sections follow Alkauskas, Yan and Van de Walle (Phys. Rev. B 90, 075202), on each method's anharmonic curves. All take HSE06's electron–phonon coupling with the bands within 26 meV of the edge, uncorrected for the cell's charge, and a point charge's Sommerfeld factor at HSE06's harmonic mean mass. That analysis is by our own code. There is no spin–orbit coupling, dispersion term, vibrational entropy or narrowing of the gap by vibrations.", "lab_check": {"result": "This kind missed most of the marks that were set before it was compared with measurements. Only its levels passed. The figures are HSE06's, mostly for Si, Ge and GaN, and no gate oxide or silicon nitride was checked.", "levels": "Passed in HSE06 and DD-r²SCAN, and missed in the other two. 55 of 57 were found, and missed by 0.13 eV on average (10% of the gap), and by up to 0.67. DD-r²SCAN's missed by 0.13, HISS's by 0.18 and r²SCAN's by 0.28. Differences within a host missed by 0.14 eV, which is 90% of their mean size, though those over 0.2 eV had the right sign in 93% of pairs. The only three in oxides (Ga₂O₃ and ZnO) were all about 0.4 eV too shallow (34 to 71% of their depth). HSE06's gaps of GaN and AlN are 8% too narrow, and the other hybrids' 5 to 16% too wide. Oxides' gaps may be further off.", "relaxation_energies": "Missed. 20 were too large by 0.17 eV on average (53% of the measured mean), as an offset and not a factor, and the other hybrids' were larger still. In GaN about 0.07 eV of that comes from how the measured ones are defined. Changes within a host were good to 28%, and those over 0.1 eV had the right sign in 96% of pairs. Ten phonon energies were 37% too low, largely as they leave out the ions beyond the cell.", "light": "Missed. All 16 energies were too low, by 0.45 eV on average (17%; DD-r²SCAN's missed by 12% and HISS's by 11%) and by up to 1.3 in ZnO, though changes over 0.2 eV within a host all had the right sign. Ten widths in GaN were within 11% on average, but their order was unreliable.", "cross_sections": "Missed badly. 30 of 44 got a value. The 16 that release under three times their relaxation energy were off by a median factor of 10, and by up to 10⁵. The other 14 were off by a median factor of about 6,000, and by up to 10¹⁰ or more, nearly all too low, as were all 7 at attractive centres.", "barriers": "Missed. The cross-sections' own had a value for only 11, which missed by 0.02 eV on average, or as much as their size. Of the 16 classical barriers on the curves, 8 were under 0.1 eV, and the rest were 0.12 to 2.3 eV. So a high barrier or a small cross-section here doesn't show that the real capture is slow."}, "known_error": "A random sample, of 69 levels of 25 defects, was repeated in HSE06 in a cell about twice as large, at one k-point. In gaps over 2 eV the levels moved by 0.3% of the gap on average, the relaxation energies by 1.5% of their mean and the barriers by 5% of theirs. In narrower gaps those were 1.3%, 7% and 27%, the last mostly in a few cases. Cross-sections typically moved under twofold, but at worst by over 10⁵ (in Ge). By the later, fuller set of those repeats, about one in nine distances between the minima, and one in seven Huang–Rhys factors, moved by 10% or more. Searching 26 crossings in all coordinates changed their barriers by about 20% of their mean, and lowered 5 by over 0.1 eV. In a small cell, VASP's HSE06 repeated 172 sums of the two relaxation energies to 0.3% of their mean in the wider gaps, and to 0.5% in the narrower. In one more it ended in another electronic state, and was 55% higher. A barrier that rests on an extended curve is rough. Searching 61 defects again, with three times the random moves, found a lower state at 7 of their 183 stable charges (4%).", "definitions": "Q is the mass-weighted distance along the straight line from the higher charge's minimum (x = 0) to the lower's (x = 1). A charge's relaxation energy is its energy at the other's structure above its own minimum. Its phonon energy is from the cell's curvature along Q about that minimum, and its Huang–Rhys factor counts the phonons in its relaxation. A barrier on the curves is the least classical energy at which the two states meet, with the carrier at its band's edge. Tunnelling or a crossing off the line can make a real activation energy far lower, and a repulsive centre's field adds to it. Marcus's is (released − λ)²/4λ, for the mean relaxation energy λ, where the two are within twofold. A capture is inverted if it releases more than the final charge's relaxation energy. Light's energies are vertical ones, between the level and that band's edge. They're given where they lie in the gap and both charges keep the carrier on the defect, and don't show that it glows. A width is at half height, for a Gaussian. It takes one vibration along the line for all those in the cell, and so is narrower than they would give wherever soft and stiff ones both take part. A cross-section is for direct capture by many phonons alone, into one final structure, and is the coefficient over √(3kT/m), with the density-of-states mass. It leaves out capture through excited or hydrogen-like states, other vibrations, Auger capture and light, so a real one can be far larger. The carrier is taken to be in its band, though many oxides trap holes by themselves. A host's atom between the sites, with an empty site beside it, has sometimes just swung aside by about 1 Å, with its bonds whole. A small v is a vacancy.", "notes_with_values_in_HSE06_unless_they_name_another_method": ["In this host HSE06 traps a hole with no defect, about 0.24 eV from its band's edge. So a defect binds one only by as much as its level is deeper than that.", "Some of these results are doubtful; see the notes after them."], "band_gap_eV": {"HSE06": 4.21, "DD-r²SCAN": 5.54, "HISS": 5.39, "r²SCAN": 3.02}, "level_above_valence_band_eV": {"HSE06": 0.86, "DD-r²SCAN": 1.32, "HISS": 1.36, "r²SCAN": -0.04}, "distance_between_the_minima_u½Å": {"HSE06": 6.73, "DD-r²SCAN": 6.65, "HISS": 6.16, "r²SCAN": 6.62}, "longest_move_of_an_atom_Å": {"HSE06": 0.69, "DD-r²SCAN": 0.69, "HISS": 0.63, "r²SCAN": 0.69}, "part_of_each_relaxation_energy_from_ions_beyond_the_cell_eV": 0.3, "states": [{"charge": 3, "net_spin_μB": 1, "structure_in_HSE06": "One Ga lies between the sites, with 3 O at 1.80 to 1.83 Å. One N lies between the sites, with 1 O at 1.14 Å. One Zn lies 0.61 Å from a 4-fold site of Ga, with 3 O at 1.84 to 1.90 Å. A 4-fold site of Ga is empty, 1.08 Å from the Ga, 2.54 Å from the N and 4.83 Å from the Zn. A 3-fold site of O is empty, 3.92 Å from the Ga, 1.05 Å from the N and 2.44 Å from the Zn. The two empty sites are 3.30 Å apart. Of the host's other atoms, these have drawn apart: Ga–O from 1.94 to 2.59 Å and O–Ga from 1.94 to 3.05 Å.", "relaxation_is_a_rough_one_from_an_extended_curve_in": "r²SCAN", "relaxation_energy_eV": {"HSE06": 1.57, "DD-r²SCAN": 1.72, "HISS": 1.86, "r²SCAN": 1.19}, "phonon_energy_meV": {"HSE06": 20, "DD-r²SCAN": 20, "HISS": 21, "r²SCAN": 18}, "Huang_Rhys_factor": {"HSE06": 67.0, "DD-r²SCAN": 73.0, "HISS": 78.0, "r²SCAN": 53.0}}, {"charge": 2, "net_spin_μB": 2, "structure_in_HSE06": "One N lies between the sites, with 1 O at 1.25 Å and 1 Zn at 2.21 Å. One Zn lies 0.37 Å from a 4-fold site of Ga, with 3 O at 1.85 to 1.91 Å and 1 N at 2.21 Å. A 3-fold site of O is empty, 1.06 Å from the N and 2.21 Å from the Zn. Those two atoms are 2.21 Å apart. Of the host's other atoms, these have drawn apart: O–Ga from 1.94 to 2.94 Å.", "relaxation_energy_eV": {"HSE06": 1.8, "DD-r²SCAN": 1.98, "HISS": 2.0, "r²SCAN": 1.56}, "phonon_energy_meV": {"HSE06": 23, "DD-r²SCAN": 25, "HISS": 26, "r²SCAN": 23}, "Huang_Rhys_factor": {"HSE06": 68.0, "DD-r²SCAN": 70.0, "HISS": 70.0, "r²SCAN": 59.0}}], "electron_capture": {"reaction": "N_O–Zn_Ga(+3) + e⁻ → N_O–Zn_Ga(+2)", "centre": "attractive", "energy_released_eV": {"HSE06": 3.35, "DD-r²SCAN": 4.22, "HISS": 4.03, "r²SCAN": 3.07}, "barrier_rests_on_an_extended_curve_in": "DD-r²SCAN and r²SCAN", "Marcus's_barrier_eV": {"HSE06": 0.41, "DD-r²SCAN": 0.76, "HISS": 0.57, "r²SCAN": 0.52}, "emitted_light_eV": {"HSE06": 1.56, "DD-r²SCAN": 2.24, "HISS": 2.03, "r²SCAN": 1.51}, "its_width_at_0_K_eV": {"HSE06": 0.48, "DD-r²SCAN": 0.5, "HISS": 0.52, "r²SCAN": 0.45}, "doubts_on_the_cross_section": "With the coupling at N_O–Zn_Ga(+2) instead, HSE06 gives 1.7e-23 cm², though that coupling may be another orbital's. An attractive centre often captures much faster through its hydrogen-like states.", "direct_multiphonon_cross_section_at_300_K_cm²": {"HSE06": 1.7e-21, "DD-r²SCAN": "under 1e-24", "HISS": 7.5e-24, "r²SCAN": 1.3e-21}, "in_HSE06": {"coupling_eV_per_u½Å": 0.0085, "coupling_taken_at": "N_O–Zn_Ga(+3)", "Sommerfeld_factor_at_300_K": 23.0, "coefficient_at_300_K_cm³_per_s": 3.8e-14, "cross_section_cm²": {"150 K": 1.4e-22, "450 K": 1.6e-20}, "its_activation_energy_near_300_K_eV": 0.13}}, "hole_capture": {"reaction": "N_O–Zn_Ga(+2) + h⁺ → N_O–Zn_Ga(+3)", "centre": "repulsive", "energy_released_eV": {"HSE06": 0.86, "DD-r²SCAN": 1.32, "HISS": 1.36, "r²SCAN": -0.04}, "barrier_rests_on_an_extended_curve_in": "DD-r²SCAN and r²SCAN", "barrier_on_the_curves_eV": {"DD-r²SCAN": 0.05, "HISS": 0.05}, "Marcus's_barrier_eV": {"HSE06": 0.1, "DD-r²SCAN": 0.04, "HISS": 0.04, "r²SCAN": 0.37}, "absorbed_light_that_frees_the_carrier_eV": {"HSE06": 2.65, "DD-r²SCAN": 3.3, "HISS": 3.36, "r²SCAN": 1.52}, "doubts_on_the_cross_section": "A point charge overstates the repulsion of so heavy or weakly screened a carrier.", "direct_multiphonon_cross_section_at_300_K_cm²": {"HSE06": "under 1e-24", "DD-r²SCAN": 1e-23, "HISS": 7.6e-24, "r²SCAN": "under 1e-24"}, "in_HSE06": {"coupling_eV_per_u½Å": 0.01, "coupling_taken_at": "N_O–Zn_Ga(+3)", "Sommerfeld_factor_at_300_K": 2.8e-09}}, "agreement_between_methods": {"the_level_lies": {"in the gap's lower half": "HSE06, DD-r²SCAN and HISS", "outside the gap": "r²SCAN"}, "the_lower_barrier_on_the_curves_is": {"the hole's": "HSE06, DD-r²SCAN, HISS and r²SCAN"}, "the_electron's_capture_is": {"inverted": "HSE06, DD-r²SCAN, HISS and r²SCAN"}, "the_hole's_capture_is": {"not inverted": "HSE06, DD-r²SCAN, HISS and r²SCAN"}, "range_of_λ_among_the_hybrids_as_percent_of_its_mean": 14}, "atoms_in_HSE06": {"orbital_that_takes_the_carrier": "By Löwdin's projections at x = 0.5 and one k-point, which can make like atoms differ, it has 55% on N1 (mostly p) and 31% on O1 (mostly p), and 1% on the half of the atoms that is furthest from the defect.", "bonds_and_near_distances_that_change_most_Å_from_+3_to_+2": ["Ga1–O1 2.775 → 2.051", "N1–Zn1 2.429 → 2.208", "O11–Ga7 2.352 → 2.218", "O1–N1 1.136 → 1.254", "Ga6–O10 2.115 → 2.030", "O8–Ga5 1.994 → 1.932"], "columns": "atom | place at x = 0, in Å from the defect's middle | move to x = 1, in Å | moments at x = 0 and 1, in μB | Bader charges likewise", "nearest_atoms": ["Ga1 | 2.02 0.80 1.69 | -0.29 -0.03 -0.63 | 0.01 0.04 | 1.98 1.97", "N1 | -0.50 -0.14 -0.32 | 0.03 -0.01 0.00 | 0.53 1.18 | 0.41 -0.07", "Zn1 | -1.92 -0.74 -2.20 | 0.10 0.03 0.22 | 0.03 0.07 | 1.33 1.33", "O1 | 0.49 0.35 -0.58 | 0.13 0.03 -0.04 | 0.31 0.47 | -0.49 -0.74", "O2 | 2.66 2.29 0.92 | -0.04 0.01 0.00 | 0.00 0.01 | -1.32 -1.32", "O4 | 0.24 0.83 2.12 | 0.00 -0.01 -0.02 | 0.01 0.02 | -1.34 -1.33", "O7 | -0.23 -0.74 -3.06 | -0.02 -0.01 0.00 | 0.01 0.02 | -1.32 -1.32", "Ga2 | -1.65 -2.41 1.50 | 0.01 0.01 0.00 | 0.00 0.01 | 2.01 2.01", "Ga3 | -1.71 0.99 1.54 | 0.06 -0.01 -0.06 | 0.03 0.04 | 2.02 2.02", "O8 | 2.07 -0.63 3.59 | -0.02 -0.08 0.09 | 0.00 0.00 | -1.35 -1.34", "O9 | 2.08 2.21 3.62 | -0.03 0.08 0.07 | 0.00 0.00 | -1.35 -1.34", "O10 | 4.30 0.80 2.66 | 0.06 0.01 0.03 | 0.00 0.00 | -1.36 -1.35", "O11 | 0.23 -2.09 1.87 | 0.03 -0.09 0.06 | 0.00 0.01 | -1.33 -1.34", "Ga4 | 3.18 0.78 4.14 | -0.11 0.01 -0.11 | 0.00 0.00 | 1.96 1.97", "Ga5 | 0.08 -0.70 3.45 | 0.05 -0.01 0.00 | 0.00 0.00 | 2.04 2.05", "Ga6 | 6.30 0.78 3.35 | -0.02 0.00 0.03 | 0.00 0.00 | 2.05 2.05", "Ga7 | 0.15 -3.81 3.47 | 0.01 0.02 -0.02 | 0.00 0.00 | 2.04 2.05"]}, "curves_in_HSE06": {"columns": "x | Q in u½Å | the cell's energy in eV above its own minimum, of N_O–Zn_Ga(+3) | of N_O–Zn_Ga(+2). Brackets mark a point that the curve leaves out, as one charge's electrons are changing their state there or before it, and a dash one that wasn't obtained.", "points": ["-0.84 | -5.64 | 2.648 | –", "-0.66 | -4.43 | 1.443 | (4.431)", "-0.47 | -3.15 | 0.643 | 3.335", "-0.28 | -1.88 | 0.202 | 2.441", "0.00 | 0.00 | 0.000 | 1.498", "0.17 | 1.12 | 0.052 | 1.089", "0.33 | 2.24 | 0.188 | 0.752", "0.50 | 3.36 | 0.386 | 0.469", "0.67 | 4.48 | 0.634 | 0.236", "0.83 | 5.60 | 0.934 | 0.068", "1.00 | 6.73 | (1.271) | 0.000", "1.25 | 8.40 | (1.648) | 0.228", "1.39 | 9.34 | – | 0.650", "1.53 | 10.32 | – | 1.462", "1.67 | 11.20 | – | 2.677"]}, "host_crystal": {"primitive_cell_Å": ["0.0000 3.0398 0.0000", "-1.3888 0.0000 5.6410", "6.1283 -1.5199 0.0022"], "supercell_matrix": [[-2, -2, -1], [-4, 1, 0], [1, -1, -2]], "nearest_image_Å": 12.6, "means_over_directions_in_r²SCAN": {"optical_permittivity": 3.78, "static_permittivity": 11.0, "mean_longitudinal_optical_phonon_meV": 80}, "masses_of_one_band_and_valley_in_HSE06": {"electron": {"density_of_states": 0.27, "harmonic_mean": 0.27}, "hole": {"density_of_states": 3.7, "harmonic_mean": 3.6}}}, "notes_on_the_results": {"notes_with_values_in_HSE06_unless_they_name_another_method": ["This N_O–Zn_Ga(+3) lies 0.44 eV above the lowest that was found at that charge, and so is metastable. The level between the two charges' lowest states is at 1.30 eV from the valence band's edge.", "In N_O–Zn_Ga(+3), N has left its site.", "In N_O–Zn_Ga(+2), N has left its site.", "In HSE06 and DD-r²SCAN the carrier changes its orbital on the defect between the minima. The curves keep to one orbital, so barriers beyond that change are less sure.", "In HSE06, DD-r²SCAN, HISS and r²SCAN an atom moves by over 0.6 Å, so one straight vibration describes the change only roughly.", "In r²SCAN the level lies outside the gap, so one of the two charges would give up its carrier to a band."]}, "run_times": ["HSE06 relaxation and search for lower electronic states in our DFT code, 4 runs (170 atoms): 33 to 43 s each on one H100.", "HSE06 in our DFT code: both charges' relaxations, the points of both curves, and the searches for lower electronic states (170 atoms): 289 s on one H100.", "HSE06 relaxation of the perfect supercell, and band edges in the primitive cell, in our DFT code (170 atoms): 19 s on one H200.", "HSE06 electron–phonon couplings with the band edges in our DFT code (170 atoms): 206 s on one H100.", "DD-r²SCAN in our DFT code: both charges' relaxations, the points of both curves, and the searches for lower electronic states (170 atoms): 555 s on one H100.", "DD-r²SCAN relaxation of the perfect supercell, and band edges in the primitive cell, in our DFT code (170 atoms): 17 s on one H200.", "HISS in our DFT code: both charges' relaxations, the points of both curves, and the searches for lower electronic states (170 atoms): 370 s on one H100.", "HISS relaxation of the perfect supercell, and band edges in the primitive cell, in our DFT code (170 atoms): 51 s on one H200.", "r²SCAN in our DFT code: both charges' relaxations, the points of both curves, and the searches for lower electronic states (170 atoms): 1,471 s on 32 vCPUs (Intel Xeon 6975P-C).", "r²SCAN relaxation of the perfect supercell, and band edges in the primitive cell, in our DFT code (170 atoms): 20 s on 32 vCPUs (AMD EPYC)."]}